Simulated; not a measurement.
{"series": "Exchange of Et in SbEt3 with a co-reactant, in the gas", "what_changes": "the co-reactant", "about": "These values are gathered from the members' own records, and the series may have further members that aren't given here. A pair of members is compared in the methods that have both. The methods disagree on it if two put it in opposite orders, each by more than any stated margin, and it's otherwise too close to tell if one is within that margin. Signs are counted likewise. A percentage is null where the mean size is within the margin. Agreement between methods doesn't show that they're right.", "quantities": [{"quantity": "the reaction's enthalpy at 298 K, in kJ/mol", "methods_and_checks": ["Single points, in Gaussian bases, on PBE0-D3(BJ) structures, with shared vibrational and spin–orbit terms. CCSD(T) is in a triple-zeta basis, with MP2's correction to quadruple zeta. A member may never have been made. The check that follows covers only the members that are marked as within it. On 30 measured exchange enthalpies (nearly all the mean, per ligand, of replacing all of a centre's halides, methyls or hydrides with HF or water), ωB97M-V is off by a mean of 5 kJ/mol (11%), and passes the marks that were set beforehand."], "members": [{"member": "HF, which leaves F on the centre and gives H–Et", "ωB97M-V": -83.1, "PBE0-D3(BJ)": -74.8, "r²SCAN-D4": -89.8, "ωB97M(2)": -79.9, "CCSD(T)": -69.4}, {"member": "NH3, which leaves NH2 on the centre and gives H–Et", "ωB97M-V": -16.3, "PBE0-D3(BJ)": -13.4, "r²SCAN-D4": -19.2, "ωB97M(2)": -16.4, "CCSD(T)": -12.5}, {"member": "H2O, which leaves OH on the centre and gives H–Et", "ωB97M-V": -42.9, "PBE0-D3(BJ)": -37.6, "r²SCAN-D4": -50.0, "ωB97M(2)": -43.4, "CCSD(T)": -36.5}], "agreement": {"margin": 4.0, "all methods": {"on_each_member's_sign": {"agree": 3, "disagree": 0}, "on_each_pair's_order": {"agree": 3, "disagree": 0}}, "PBE0-D3(BJ) against ωB97M-V": {"on_each_member's_sign": {"agree": 3, "disagree": 0}, "on_each_pair's_order": {"agree": 3, "disagree": 0}, "mean_difference": 5.5, "mean_absolute_difference_as_percent_of_the_mean_size": 11.6, "mean_absolute_difference_in_changes_between_members_as_percent_of_their_mean_size": 8.1}, "r²SCAN-D4 against ωB97M-V": {"on_each_member's_sign": {"agree": 3, "disagree": 0}, "on_each_pair's_order": {"agree": 3, "disagree": 0}, "mean_difference": -5.57, "mean_absolute_difference_as_percent_of_the_mean_size": 11.7, "mean_absolute_difference_in_changes_between_members_as_percent_of_their_mean_size": 6.3}, "ωB97M(2) against ωB97M-V": {"on_each_member's_sign": {"agree": 3, "disagree": 0}, "on_each_pair's_order": {"agree": 3, "disagree": 0}, "mean_difference": 0.867, "mean_absolute_difference_as_percent_of_the_mean_size": 2.7, "mean_absolute_difference_in_changes_between_members_as_percent_of_their_mean_size": 5.5}, "CCSD(T) against ωB97M-V": {"on_each_member's_sign": {"agree": 3, "disagree": 0}, "on_each_pair's_order": {"agree": 3, "disagree": 0}, "mean_difference": 7.97, "mean_absolute_difference_as_percent_of_the_mean_size": 16.8, "mean_absolute_difference_in_changes_between_members_as_percent_of_their_mean_size": 14.8}}}, {"quantity": "the saddle point's enthalpy over the separate reactants at 298 K, in kJ/mol", "methods_and_checks": ["Single points, in Gaussian bases, on PBE0-D3(BJ) structures, with shared vibrational and spin–orbit terms. CCSD(T) is in a triple-zeta basis, with MP2's correction to quadruple zeta. A member may never have been made. The check that follows covers only the members that are marked as within it. A check on 9 measured activation energies (of β-hydride elimination from alkyls of B, Al and Ga, and of the decay of SiH4, Si2H6 and GeH4) missed its marks, as only 5 gave a saddle in PBE0. With ωB97M-V added for such saddles, 9 of the same cases give one, and ωB97M-V is off by a mean of 10 kJ/mol (6.3%), and most on Si2H6, whose saddle lies under its products. Its changes between like molecules are 83% off, and too few are clear for a verdict. Any complex of the two reactants isn't calculated here. Where a Lewis acid meets a base such as NH3 or H2O, the barrier from their complex can be higher by 100 kJ/mol or more."], "members": [{"member": "HF, which leaves F on the centre and gives H–Et", "ωB97M-V": 124.7, "PBE0-D3(BJ)": 119.6, "r²SCAN-D4": 105.2, "ωB97M(2)": 132.7, "CCSD(T)": 141.4}, {"member": "NH3, which leaves NH2 on the centre and gives H–Et", "ωB97M-V": 201.4, "PBE0-D3(BJ)": 186.9, "r²SCAN-D4": 181.4, "ωB97M(2)": 206.2, "CCSD(T)": 206.5}, {"member": "H2O, which leaves OH on the centre and gives H–Et", "ωB97M-V": 184.2, "PBE0-D3(BJ)": 173.7, "r²SCAN-D4": 160.8, "ωB97M(2)": 189.3, "CCSD(T)": 193.9}], "agreement": {"margin": 4.0, "all methods": {"on_each_member's_sign": {"agree": 3, "disagree": 0}, "on_each_pair's_order": {"agree": 3, "disagree": 0}}, "PBE0-D3(BJ) against ωB97M-V": {"on_each_member's_sign": {"agree": 3, "disagree": 0}, "on_each_pair's_order": {"agree": 3, "disagree": 0}, "mean_difference": -10.0, "mean_absolute_difference_as_percent_of_the_mean_size": 5.9, "mean_absolute_difference_in_changes_between_members_as_percent_of_their_mean_size": 12.3}, "r²SCAN-D4 against ωB97M-V": {"on_each_member's_sign": {"agree": 3, "disagree": 0}, "on_each_pair's_order": {"agree": 3, "disagree": 0}, "mean_difference": -21.0, "mean_absolute_difference_as_percent_of_the_mean_size": 12.3, "mean_absolute_difference_in_changes_between_members_as_percent_of_their_mean_size": 5.1}, "ωB97M(2) against ωB97M-V": {"on_each_member's_sign": {"agree": 3, "disagree": 0}, "on_each_pair's_order": {"agree": 3, "disagree": 0}, "mean_difference": 5.97, "mean_absolute_difference_as_percent_of_the_mean_size": 3.5, "mean_absolute_difference_in_changes_between_members_as_percent_of_their_mean_size": 4.2}, "CCSD(T) against ωB97M-V": {"on_each_member's_sign": {"agree": 3, "disagree": 0}, "on_each_pair's_order": {"agree": 3, "disagree": 0}, "mean_difference": 10.5, "mean_absolute_difference_as_percent_of_the_mean_size": 6.2, "mean_absolute_difference_in_changes_between_members_as_percent_of_their_mean_size": 15.1}}}]}